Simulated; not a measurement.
{"formula": "GaNH2", "space_group": "P3m1", "property": "one free layer's structure and bands, and the energy to peel it off the crystal", "method": {"name": "r²SCAN+rVV10", "program": "dft", "known_error": "In our tests its exfoliation energies lay within the wide scatter of measurements for three crystals and 35% under the one measurement for a fourth, the gaps of 11 monolayers were on average a fifth narrower than tunnelling spectra give on a substrate (which itself narrows them), and the ionisation energies of three dichalcogenides were within 0.15 eV of the usual values on a substrate, so that with the narrow gaps their affinities came out 0.4 to 0.6 eV too large, while wide-gap BN's ionisation energy was 1.5 eV too small."}, "notes": ["The layers touch through hydrogen atoms and may be held by hydrogen bonds, which hold none of the crystals in our tests.", "A layer's two faces differ, and the crystal's layers all point one way, so the free layer's energy includes that of the field across it, which the crystal lacks.", "The layer is polar, so its ionisation energies and affinities are for its lower face and then its upper one, by the heights in its structure.", "The layer's values leave out spin–orbit coupling.", "The shortest contact between the crystal's layers is H–H.", "The layer was relaxed with about 14 Å of vacuum between its images, keeping its symmetry, and wasn't tested for distortions or unstable vibrations. Its cell is converged to about 0.3% by its stress, with any steps made between relaxations in fixed cells.", "The space group and the ground state are the bulk crystal's, as are the sizes of the errors in the later notes, though their warnings about the method hold for the layer too.", "The remaining notes are on the crystal's structure and ground state.", "The gap in r²SCAN+rVV10 is typically 20 to 30% too narrow, by our tests."], "caution": "Some of these results are doubtful; see the notes after them.", "structure": {"free_layer": {"layer_group_in_its_standard_setting": "p3m1", "cell": {"a": 3.174, "b": 3.174, "gamma": 120.0}, "columns": ["element", "x", "y", "height_Å"], "atoms": [["Ga", 0.3333, 0.6667, -0.1], ["N", 0.0, 0.0, 0.617], ["H", 0.3333, 0.6667, -1.635], ["H", 0.0, 0.0, 1.635]], "relaxed_in": "r²SCAN+rVV10"}, "bulk_crystal": {"cell": {"a": 3.183, "c": 4.639}, "sites": [["Ga", "1a", 0, 0, 0], ["N", "1b", "1/3", "2/3", 0.1388], ["H", "1a", 0, 0, 0.6624], ["H", "1b", "1/3", "2/3", 0.359]], "relaxed_in": "r²SCAN+rVV10", "starting_structure": "a calculated one from the Alexandria database"}}, "values": {"exfoliation_energy_meV_per_Å2": 36.2, "exfoliation_energy_meV_per_atom": 79, "layer_band_gap_eV": 3.54, "layer_gap_is_direct": true, "layer_valence_top_at": "Γ", "layer_conduction_bottom_at": "Γ", "layer_ionisation_energy_eV": [7.8, 4.29], "layer_electron_affinity_eV": [4.26, 0.75], "layer_step_in_vacuum_level_eV": 3.51, "layer_magnetic_order": "none", "layer_thickness_between_outermost_nuclei_Å": 3.27, "layer_strain_when_freed_percent": -0.3, "layer_spacing_in_the_crystal_Å": 4.64, "shortest_contact_between_layers_Å": 2.31}, "ground_state": {"method": "r²SCAN+rVV10", "program": "dft", "energy_above_hull_meV_per_atom": 0, "magnetic_order": "none"}, "notes_on_the_results": {"notes": ["Where the edges lie is less sure than the gap, since other valleys may come close.", "The layer's gap in HSE06 isn't given, since that is set up only for a layer with a gap of its own whose two faces' vacuum levels differ by under 0.5 eV.", "The free layer's field may be why its gap is narrower than the crystal's. Its two edges would then lie towards opposite faces, and light might be only weakly absorbed between them. Neither was calculated."]}, "run_times": {"this_property": ["r²SCAN+rVV10 single point, 7 runs (4 atoms): from 4 s to 5 s (both of those: 294 k-points) on 4 vCPUs (AMD EPYC), summing to 31 s.", "r²SCAN+rVV10 relaxation in a fixed cell, 4 runs (4 atoms): from 4 s (49 k-points, cell with vacuum, 4 steps) to 7 s (294 k-points, 3 steps) on 4 vCPUs (AMD EPYC), summing to 24 s.", "r²SCAN+rVV10 single point with band energies, 2 runs (4 atoms, 49 k-points, cell with vacuum): 5 s (bands at 8 k-points) and 7 s (bands at 71 k-points) on 4 vCPUs (AMD EPYC).", "Together these used 4.5 vCPU-minutes."]}}